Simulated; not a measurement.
{"formula": "SrNbO2N", "space_group": "P4mm", "property": "relaxed structure and formation energy", "method": {"name": "r²SCAN", "program": "dft", "known_error": "On oxides and halides in our tests, it missed measured formation enthalpies by 0.07 eV per atom and volumes by 1% on average. Its competing phases and elements may have used any of our builds. Put on one zero, their energies agreed within 0.13 meV per atom in nine of ten, but about one magnetic run in fifty ended in another state."}, "notes": ["A learned potential took the relaxation's first steps, and DFT finished it. No distortion of lower symmetry was looked for, except any that an order of spins or orbitals brings, so the crystal may be unstable against one.", "The hull is built from a list of measured and predicted phases of these elements, in the same method. Most of those were relaxed by a learned potential and then loosely by DFT, which in a few left the potential's cell as it was.", "In our tests the cohesive energies of 22 transition metals missed by 0.4 eV per atom on average, and a compound carries its elements' errors in proportion.", "The formation energy is relative to fcc Sr (ferromagnetic in r²SCAN, unlike the real metal; the moments lower that metal by about 8 meV per Sr atom), bcc Nb, O₂ molecules and N₂ molecules.", "The gap in r²SCAN is typically 20 to 30% too narrow, by our tests."], "structure": {"cell": {"a": 3.934, "c": 4.536}, "sites": [["Sr", "1a", 0, 0, 0], ["Nb", "1b", 0.5, 0.5, 0.4788], ["O", "2c", 0.5, 0, 0.3823], ["N", "1b", 0.5, 0.5, 0.8755]], "relaxed_in": "r²SCAN", "before_relaxation": {"source": "a calculated one from the Open Quantum Materials Database", "space_group": "P4mm", "cell": {"a": 3.992, "c": 4.312}, "sites": [["Sr", "1a", 0, 0, 0], ["Nb", "1b", 0.5, 0.5, 0.4897], ["O", "2c", 0.5, 0, 0.407], ["N", "1b", 0.5, 0.5, 0.9167]]}}, "values": {"formation_energy_eV_per_atom": -2.531, "energy_above_hull_meV_per_atom": 23, "cohesive_energy_eV_per_atom": 6.27, "band_gap_eV": 2.02, "gap_is_direct": false, "least_direct_gap_eV": 2.35, "density_g_per_cm3": 5.36, "volume_Å3_per_atom": 14.04, "magnetic_order": "none", "dimensions_of_bonding": 3, "is_polar": true, "nearest_neighbours_Å": {"Nb–N": 1.8, "Nb–O": 2.02, "Sr–O": 2.62}, "neighbours": {"Sr": "8 O (4 at 2.62 and 4 at 3.42 Å) and 4 N at 2.84 Å [SrO₈N₄ cuboctahedron]", "Nb": "1 N at 1.80 Å and 4 O at 2.02 Å [NbNO₄ square pyramid]", "O": "2 Nb at 2.02 Å (155° apart) and 4 Sr (2 at 2.62 and 2 at 3.42 Å)", "N": "1 Nb at 1.80 Å and 4 Sr at 2.84 Å"}, "shortest_distances_of_other_pairs_Å": {"Sr–Nb": 3.53, "Sr–Sr": 3.93, "Nb–Nb": 3.93}, "lowest_mixture_of_other_formulas": [{"formula": "Sr2NbO3N", "space_group": "Cmcm", "share_of_atoms": 0.467, "formation_energy_eV_per_atom": -2.696, "structure_is_from": "OQMD"}, {"formula": "Sr5Nb4O15", "space_group": "P-3c1", "share_of_atoms": 0.32, "formation_energy_eV_per_atom": -3.215, "structure_is_from": "the Materials Project"}, {"formula": "Nb3N5", "space_group": "Cmcm", "share_of_atoms": 0.213, "formation_energy_eV_per_atom": -1.075, "structure_is_from": "the Materials Project"}], "energy_above_that_mixture_meV_per_atom": -15}, "measured": ["Measured on SrNbO2N (alloy, I4/mcm): band gap 1.9 eV (optical absorption edge).", "Measured on SrNbO2N (perovskite, I4/mcm): band gap 1.8 eV (powder, UV-vis diffuse reflectance spectroscopy).", "Measured on SrNbO2N (perovskite): optical gap 1.8 eV."], "notes_on_the_results": {"notes": ["Through its 8 O and 4 N, Sr shares faces with 6 Sr and 4 Nb, edges with 4 Nb, and corners with 12 Sr. Through its 4 O and 1 N, Nb shares faces with 4 Sr, edges with 4 Sr, and corners with 4 Nb (Nb–O–Nb 155°).", "The crystal lies 23 meV per atom above another structure of this formula, one from OQMD in space group Ima2. That structure has a formation energy of −2.554 eV per atom and 13.5 Å³ per atom, and is listed with 10 atoms in its primitive cell. On its own mesh of k-points, that structure's gap is 1.9 eV in r²SCAN.", "No moments survive from a start with parallel spins.", "The band gap is indirect, from a point near k = (0.5, 0.28, 0) to Γ. The least direct gap lies at Γ. Here k is in the reciprocal axes of the conventional cell."]}, "run_times": {"relaxation_and_ground_state": ["The learned potential PET-MAD, first guess at the structure, which DFT may not use (5 atoms): 17 s on 4 vCPUs (AMD EPYC).", "r²SCAN single point, 2 runs (5 atoms): 8 s (128 k-points, spin-polarised) and 9 s (512 k-points) on 4 vCPUs (AMD EPYC).", "r²SCAN relaxation (5 atoms, 128 k-points, 7 steps): 11 s on 4 vCPUs (AMD EPYC).", "r²SCAN single point with band energies, 4 runs (5 atoms, 128 k-points): from 5 s (bands at 5 k-points) to 8 s (bands at 14 k-points) on 4 vCPUs, summing to 27 s.", "Together these used 4.8 vCPU-minutes."]}}